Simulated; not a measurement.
{"step": "Si3H8* → SiH3SiHSiH3* + H*", "covered_by": "I*, 8 in the cell, or 5.9 a nm²", "face": "C54-TiSi₂(111)", "about": "Part of a network of reactions for the thermal atomic layer deposition of TiSi2 on itself. The slab was cut from the crystal at rev-vdW-DF2's lattice (a = 4.805, b = 8.267, c = 8.541 Å), and is 6.9 Å thick, with its lowest 42% of atoms held and Si outermost. In rev-vdW-DF2 it had the lowest surface energy of 26 endings of 9 low-index faces that aren't polar, each in its smallest cell, at chemical potentials midway between those of the film's equilibria with its two neighbouring solids. In rev-vdW-DF2's tests of this slab with Cl, CO and an adatom, a finer k-mesh than the energies' moved an energy of adsorption by up to 0.01 eV (1.1%), a wider cell (where the site was the same) by 0.006 eV (0.5%), and more held layers by 0.04 eV (3.5%), where the percentages are of those energies' mean size. The film is taken to be this form of the crystal, though it may grow in another, or be amorphous.", "method": "Plane-wave PAW DFT in our DFT code. rev-vdW-DF2 made the structures and vibrations, from starts that learned potentials proposed, and r²SCAN+rVV10, optB88-vdW and RPBE are single points on those structures. optB88-vdW is close kin to rev-vdW-DF2, so their agreement shows little. RPBE has no dispersion, so it binds large fragments too weakly, to the slab and to each other. A star marks what is adsorbed. Energies are electronic, with no zero-point energy unless they say so. PET-MAD ran with D3 dispersion. The slab is Ti24Si48, with its lowest 30 atoms held, in a cell of 1.36 nm² by 27.5 Å, with a dipole correction. Its k-mesh is 2×2 shifted for structures and 3×3 for energies, which are extrapolated from a Gaussian smearing of 0.2 eV. Each energy had a search for lower electronic states. rev-vdW-DF2's also tested for a magnet, and the other methods have spin only where it found one. In a bond or a structure the slab's atoms are marked (s) and the layer's (l), and z is from the slab's highest atom under the layer alone. Atoms count as bonded within 1.22 times the sum of their covalent radii plus 0.1 Å, and hollows of different stacking aren't told apart. Wavenumbers are with the slab held still, so by the reduced mass the stretch of a bond to one of its atoms is too low, by up to about half where that atom is much the lighter. The layer is held still too, so the stretch of a heavy atom's bond to one of its light atoms can be several times too low. The layer's copies are spectators, and whatever the equation names is added to them. Every structure has that same count, which stay whole on the slab but are arranged anew, and its energy is taken against the layer alone, as its own search arranged it, which needn't be the lowest way. What is added can squeeze the spectators into the rest of a small cell, which can cost more than on a wide face at this coverage. Only a metal atom that is added, bare or in a complex, may bond to spectators, and not if one of its ligands is their like. Any other bond to one counts as another species, and so as another step. Whether such a layer would form, or last at a process's temperature, isn't tested here. Each reactant and product is at its lowest found, in a cell of its own with the whole layer. But Si3H8* was sought by landing the free molecule, so a lower form may lie behind a barrier. A path may pass through such a form, and the values still count from the given one.", "the_layer_alone_in_rev-vdW-DF2": {"copies_by_their_bonds": {"I to 1 Si and 1 Ti": 6, "I to 1 Si": 2}}, "search": "The learned potential PET-MAD began 18 scans and 40 guesses with the bonds half made, tried tops in 96 further arrangements of the spectators, and refined the lowest. A further search put DFT's top on the clean face among the spectators. DFT tried only the lowest few paths, and a lower one may exist. Moves between sites, of the spectators too, are taken to be faster than the step.", "known_errors": ["Against 15 barriers of small molecules on Ru, Rh, Ir and NiAl, derived from measurements (three are those of functionals that match molecular beams, one of them RPBE), the mean absolute error was 0.41 eV (46% of the mean size) in rev-vdW-DF2, 0.50 (55%) in r²SCAN+rVV10, 0.35 (39%) in optB88-vdW and 0.16 (18%) in RPBE. On average rev-vdW-DF2 put the 7 from the gas 0.56 eV (77%) too low, the 5 splittings on the surface 0.29 eV (31%) too low and the 3 recombinations 0.28 eV (22%) too high. In rev-vdW-DF2, 29 differences between them of over 0.2 eV (0.87 on average) were 58% off, and 86% had the right sign. So rev-vdW-DF2 missed our pass mark (0.2 eV and 25%, with differences under 50% off and 85% right in sign). RPBE met it. Trends between faces are barely tested. No measured case had a halogen, a precursor or a large ligand, or was on Mo or a silicide.", "That check is of clean faces. Among spectators only two values were checked, water's binding among O on Ru and CO's barrier to burning among O on Rh (with 0.44 of a layer, against the measured 0.5), and the mean absolute error was 0.18 eV (20% of the mean size) in rev-vdW-DF2, 0.33 (37%) in r²SCAN+rVV10, 0.18 (21%) in optB88-vdW and 0.27 (30%) in RPBE. These are too few for a pass.", "A lower arrangement may exist. A fragment that is no step's reactant has seldom had such a start.", "Of 161 random states and tops on covered faces, a search twice as long from another seed found one lower by over 0.1 eV for 29 (18%), by 1.12 eV at most, and only a higher one for 25. It found one for 1 of the 2 that had none.", "In 14 random cases with no spin in the narrower cells, VASP's r²SCAN+rVV10 gave the saddles' heights over their two ends within 0.008 eV of this program's on average (1.0% of their mean size), and 0.04 eV at worst."], "outcome": "The top is a saddle that was converged on DFT's forces, with a negative curvature along its mode. DFT relaxations from its two sides gave the structures before and after it. Those could stop at 0.05 eV/Å, so either may be a shelf and no true minimum.", "top_above_the_reactants_eV": {"covered": {"r²SCAN+rVV10": 1.25, "optB88-vdW": 1.27, "RPBE": 1.78}, "clean": {"rev-vdW-DF2": 0.07, "r²SCAN+rVV10": 0.06, "optB88-vdW": 0.0, "RPBE": -0.18}}, "top_above_the_free_molecule_eV": {"covered": {"r²SCAN+rVV10": 0.81, "optB88-vdW": 0.62, "RPBE": 2.24, "signs": "agree"}, "clean": {"rev-vdW-DF2": -0.74, "r²SCAN+rVV10": -0.76, "optB88-vdW": -0.71, "RPBE": 0.25}}, "top_above_the_products_eV": {"covered": {"r²SCAN+rVV10": 1.13, "optB88-vdW": 0.98, "RPBE": 0.48}, "clean": {"rev-vdW-DF2": 0.42, "r²SCAN+rVV10": 0.4, "optB88-vdW": 0.43, "RPBE": 0.32}}, "reaction_energy_eV": {"covered": {"rev-vdW-DF2": -0.04, "r²SCAN+rVV10": 0.13, "optB88-vdW": 0.28, "RPBE": 1.29, "range": "1.33 eV, 306% of their mean size (0.32 eV without RPBE)", "signs": "differ"}, "clean": {"rev-vdW-DF2": -0.36, "r²SCAN+rVV10": -0.34, "optB88-vdW": -0.44, "RPBE": -0.49}}, "rise_of_the_top_from_the_clean_face_eV": {"r²SCAN+rVV10": 1.57, "optB88-vdW": 1.33, "RPBE": 1.99, "signs": "agree"}, "rates": {"about": "By transition-state theory, at kT/h over the highest in free energy of the top and the two sides, with no tunnelling, diffusion or count of equivalent paths. Where two fragments meet, a constant is per site, and is to be multiplied by both coverages. The adsorbate's atoms vibrate harmonically on a rigid slab, with imaginary modes and those under 50 cm⁻¹ raised to that, which understates the entropy of what is loosely bound. They leave out the layer's own vibrations and the entropy of its arrangements.", "°C": [200, 300, 400], "forward": {"rev-vdW-DF2_zero_point_change_to_the_top_eV": -0.08, "rev-vdW-DF2_prefactor_over_the_top_at_300_°C_per_s": "1.3e+11", "log10_rate_constant_per_s": {"rev-vdW-DF2": [-0.3, 1.7, 3.1], "r²SCAN+rVV10": [-1.4, 0.8, 2.4], "optB88-vdW": [-1.5, 0.7, 2.3], "RPBE": [-6.9, -3.8, -1.5], "range": [6.6, 5.5, 4.6], "range_without_RPBE": [1.2, 1.0, 0.8]}}, "backward": {"rev-vdW-DF2_zero_point_change_to_the_top_eV": -0.09, "rev-vdW-DF2_prefactor_over_the_top_at_300_°C_per_s": "1.1e+13", "log10_rate_constant_per_s": {"rev-vdW-DF2": [1.2, 3.3, 4.8], "r²SCAN+rVV10": [1.9, 3.9, 5.3], "optB88-vdW": [3.4, 5.1, 6.4], "RPBE": [8.7, 9.5, 10.1], "range": [7.5, 6.2, 5.3], "range_without_RPBE": [2.2, 1.8, 1.6]}}, "from_the_gas": {"about": "Of an ideal gas that is trapped at every collision, and then either leaves or takes this step, on 15 sites a nm². It assumes a free way to where the path begins, which may be a ready hole in the layer, so the real chance may be orders of magnitude lower.", "collisions_per_site_and_s_at_10_Pa": [8400.0, 7600.0, 7000.0], "log10_chance_per_collision_if_the_way_in_is_free": {"rev-vdW-DF2": [-12.1, -10.8, -9.9], "r²SCAN+rVV10": [-13.7, -12.2, -11.0], "optB88-vdW": [-11.7, -10.5, -9.6], "RPBE": [-29.0, -24.8, -21.8], "range": [17.3, 14.3, 12.2], "range_without_RPBE": [2.0, 1.7, 1.4]}}}, "in_rev-vdW-DF2": {"apart": {"Si3H8*": "it lies clear of the slab", "H*": "H to 1 Si", "SiH3SiHSiH3*": "Si to 1 Si and 1 Ti; H to 1 Ti"}, "along_the_path": {"before": {"eV_against_the_top_on_the_structures_mesh": -1.14, "parting_Si5–H6_Å": 1.5, "bonded": "it lies clear of the slab"}, "top": {"eV_against_the_top_on_the_structures_mesh": 0.0, "parting_Si5–H6_Å": 1.98, "bonded": "Si to 1 Si; H to 1 Si"}, "after": {"eV_against_the_top_on_the_structures_mesh": -0.26, "parting_Si5–H6_Å": 2.9, "bonded": "Si to 1 Si; H to 1 Si"}}, "at_the_top": {"bonds_to_the_slab_Å": {"Si5–Si(s)": [2.64], "H6–Si(s)": [1.66]}, "own_bonds_Å": {"Si1–H2": 1.5, "Si1–H3": 1.5, "Si1–H4": 1.49, "Si1–Si5": 2.38, "Si5–H7": 1.5, "Si5–Si8": 2.38, "Si8–H9": 1.5, "Si8–H10": 1.5, "Si8–H11": 1.49}, "bader_charge_e": -0.38, "bader_charges_e": {"Si1": 1.96, "Si5": 0.77, "Si8": 1.9}, "work_function_eV": {"the_layer_alone": 4.99, "with_it": 5.06}, "wavenumbers_cm-1": "449i 59 84 93 106 148 163 181 239 275 375 380 431 467 472 518 555 601 702 818 838 894 906 917 925 1181 2088 2106 2115 2125 2126 2163 2178", "to_the_nearest_spectators_Å": ["H4–I(l) 3.13", "H7–I(l) 3.18", "H11–I(l) 3.41"], "structure_Å": "Si1 0.00 0.00 3.59; H2 -0.90 -0.86 4.43; H3 0.56 1.07 4.47; H4 1.11 -0.85 3.07; Si5 -1.47 1.05 2.04; H6 -3.01 0.52 0.92; H7 -0.99 2.44 1.74; Si8 -3.05 1.46 3.77; H9 -2.20 1.83 4.95; H10 -3.96 2.63 3.53; H11 -3.87 0.27 4.14; Si(s) -0.85 0.16 -0.37; Si(s) -3.27 0.24 -0.70; I(l) 3.30 -2.49 1.55; I(l) -2.73 5.09 1.56; I(l) -4.75 -2.51 2.37"}}, "notes": ["Si3H8* is bound differently on the clean face (Si to 1 Si and 1 Ti; H to 1 Si and 1 Ti; H to 1 Ti), so the two faces' values are of unlike states.", "On the clean face, the Si–H distance is already 1.94 Å in the minimum before the saddle, which is past what counts as a bond.", "Where a top lies below the reactants or the products, the barrier is only the rise to the higher of those.", "In RPBE the reactant lies above the free molecule at this structure, so barriers and rates from that state mean little there."], "doubts": ["Some of these results are doubtful; see the notes after them."], "notes_on_the_results": {"doubts": ["On PET-MAD 20 of 112 starts of Si3H8* broke up, so it may split where it reaches the slab, as most of those starts put it in a ready hole in the layer. Its state is only the lowest that stayed whole.", "In rev-vdW-DF2 2 of 5 starts of Si3H8* on the clean face didn't stay as they were. The lowest of those became SiH3SiHSiH3* + H*, 0.03 eV above the given state, which may be short-lived.", "On PET-MAD 20 of 112 starts of Si3H8* on the clean face broke up, so it may split as it lands. Its state is only the lowest that stayed whole.", "H*, with the layer, moves an atom of the slab by about 1.15 Å, so it doesn't simply lie on the face as that was cut.", "SiH3SiHSiH3*, with the layer, moves an atom of the slab by about 1.26 Å, so it doesn't simply lie on the face as that was cut."]}, "run_times": ["a search for a fragment's layers with the learned potential PET-MAD (90 atoms): 1,979 s on 16 vCPUs (AMD EPYC).", "anneals by molecular dynamics, and relaxations with a learned potential, and not DFT (80 atoms): 102 s on one shared H100.", "relaxations with a learned potential, and not DFT (80 atoms): 1 s on one shared H100.", "rev-vdW-DF2 relaxation of a slab in our DFT code, 5 runs (80 atoms): 59 to 98 s each on 16 vCPUs (AMD EPYC).", "rev-vdW-DF2 single point on a slab in our DFT code, with a search for lower electronic states, 4 runs (80 to 91 atoms): 53 to 474 s each on 16 vCPUs (AMD EPYC, Intel Xeon).", "a search for a fragment's poses with the learned potential PET-MAD (83 atoms): 1,193 s on 16 vCPUs (AMD EPYC).", "a search for a step's saddles with the learned potential PET-MAD, 3 runs (83 to 91 atoms): 909 to 1,326 s each on 16 vCPUs (AMD EPYC).", "a search for a fragment's poses among spectators with the learned potential PET-MAD (91 atoms): 1,298 s on 16 vCPUs (AMD EPYC).", "rev-vdW-DF2 search for a saddle and its ends in our DFT code, with the learned potential PET-MAD choosing the steps, 2 runs (91 atoms): 402 to 1,892 s each on 16 vCPUs (AMD EPYC).", "r²SCAN+rVV10 single point on a slab in our DFT code, with a search for lower electronic states, 2 runs (80 to 91 atoms): 117 to 204 s each on 16 vCPUs (AMD EPYC).", "optB88-vdW single point on a slab in our DFT code, with a search for lower electronic states, 2 runs (80 to 91 atoms): 57 to 125 s each on 16 vCPUs (AMD EPYC, Intel Xeon).", "RPBE single point on a slab in our DFT code, with a search for lower electronic states, 2 runs (80 to 91 atoms): 44 to 54 s each on 16 vCPUs (AMD EPYC).", "rev-vdW-DF2 force constants of an adsorbate by finite differences in our DFT code, 2 runs (91 atoms): 727 to 856 s each on 16 vCPUs (Intel Xeon)."]}